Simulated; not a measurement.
{"formula": "Cu2ZnGeS4", "space_group": "I-4", "property": "point defect", "of": {"defect": "Ge on Zn's site"}, "method": {"name": "HSE06 supercell at one k-point, with the atoms held where r²SCAN left them after a search in PBEsol, and corrected for its size", "program": "VASP 6.6.1, with our DFT code for the band gap and the permittivities, and pydefect 0.10.1 for the correction", "known_error": "This sort of defect wasn't checked systematically, but donors' levels deeper than 0.1 eV were 0.3 eV from measured ones on average, and anion vacancies' 0.5 eV."}, "notes": ["Charges from +2 to 0 were calculated, in a supercell of 48 atoms whose images lie 9.9 Å apart. There, at one mean-value k-point, away from Γ, VASP relaxed eight defect structures with PBEsol, and then, with r²SCAN, the best at each charge that the defect held. A relaxation stops, often at its first step in the second functional, once it is predicted to gain under 4 meV more in the first or 8 meV in the second, and that gain is counted. One that runs out of steps may have up to 50 meV left. The size correction (after Kumagai and Oba) uses a static permittivity of 10.3 to 10.7 by axis.", "Only the nearest neighbours are listed, so longer bonds may be left out.", "The remaining notes are on the crystal's structure and ground state.", "r²SCAN puts Cu's and Ag's filled d levels too high, so such a compound's gap is typically 0.6 to 1.1 eV too narrow, and can close."], "caution": "Some of these results are doubtful; see the notes after them.", "structure": {"cell": {"a": 5.308, "c": 10.526}, "sites": [["Cu", "2a", 0, 0, 0], ["Cu", "2c", 0, 0.5, 0.25], ["Zn", "2b", 0, 0, 0.5], ["Ge", "2d", 0, 0.5, 0.75], ["S", "8g", 0.2423, 0.2501, 0.8729]], "relaxed_in": "r²SCAN", "starting_structure": "a calculated one from the Materials Cloud three-dimensional crystals database, as copied in the data set Massive Atomic Diversity"}, "values": {"host_band_gap_eV": 1.9, "stable_charges": [2, 1, 0], "further_charges_may_be_stable": true, "transition_levels": [{"charges": "+2/+1", "above_valence_band_eV": 0.69, "below_conduction_band_eV": 1.22}, {"charges": "+1/0", "above_valence_band_eV": 0.79, "below_conduction_band_eV": 1.11}]}, "ground_state": {"method": "r²SCAN", "program": "our DFT code", "energy_above_hull_meV_per_atom": 0, "magnetic_order": "none"}, "notes_on_the_results": {"notes": ["VASP then ran HSE06 on three of the defect's structures and on the perfect cell, with the atoms held. Those are the states that were stable in r²SCAN or might become so, and the hybrid hasn't tested any other charge. The valence-band top is the perfect cell's highest level, moved by r²SCAN's step from its k-point to the true top, and the gap of 1.9 eV is HSE06's by our DFT code.", "As the Fermi level rises through the gap, the defect's charge goes from +2 to +1, then 0. (+2/+1) lies 0.69 eV above the valence-band top and 1.22 eV below the conduction-band bottom. (+1/0) lies 0.79 eV above the valence-band top and 1.11 eV below the conduction-band bottom. No negative state was found to be stable in the gap.", "Counting from the valence-band top, the study from r²SCAN's energies, in the same gap, has (+2/+1) at 0.67 eV; (+1/0) at 0.92 eV.", "At a charge of +2, it has 4 S at 2.29 Å, where Zn had 4 S at 2.33 Å. At a charge of +1, with one unpaired electron and 79% of the atoms' spin on one Ge and four S, it has 4 S at 2.44 Å, where Zn had 4 S at 2.33 Å. At a charge of 0, it has 4 S at 2.55 Å, where Zn had 4 S at 2.33 Å.", "No run was made at a negative charge, since the search stops where PBEsol shows no level of the defect's own for more electrons, so such a state isn't ruled out.", "The charge +1 is stable by only 0.05 eV, which is within this method's error, so it may not be stable at all."]}, "run_times": {"this_property": ["Our DFT code, r²SCAN single point (8 atoms, 75 k-points): 6 s on 4 vCPUs (AMD EPYC).", "Our DFT code, HSE06 single point with band energies (8 atoms, 5×5×5 k-mesh, bands at 1 k-point): 59 s on 16 vCPUs (AMD EPYC).", "Our DFT code, r²SCAN single point with band energies (8 atoms, 128 k-points, bands at 4 k-points): 8 s on 4 vCPUs (AMD EPYC).", "Our DFT code, r²SCAN DFPT Γ-point phonons, permittivity and Born charges with their ground state (8 atoms, 144 k-points, 9×9×9 k-mesh for the density and further k-points of its own for the field's response): 57 s on 16 vCPUs (AMD EPYC).", "pydefect, finite-size charge corrections, 8 runs: 3 s each on 4 vCPUs (AMD EPYC), summing to 24 s.", "Its runs, timed or not, include those on the perfect crystal, and the semilocal search for the defect's structures."]}}